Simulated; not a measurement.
{"material": "amorphous As₂₁Te₆₄Se₁₅", "family": "selector and phase-change alloys", "design": {"base": "Te", "second": "Se", "second_percent": 15, "third": "As", "third_percent": 21, "fourth": null, "fourth_percent": 0}, "nominal_atomic_percent": {"As": 21.0, "Se": 15.0, "Te": 64.0}, "method": "One cell of this glass, which learned potentials quenched from the melt and DFT then relaxed. One cell's values scatter about the glass's. The melts were cooled under a load, which was chosen to bring six trial glasses near their measured densities. So fast a quench leaves more disorder than a real glass has, and the composition may really crystallise or unmix. VASP then calculated the cells in r²SCAN+rVV10 at one k-point, without spin. A cell counts as relaxed if no force is over 0.15 eV/Å. A learned potential proposes how the ions follow a strain or a field, and directions in which it slides are pinned. That can leave one cell's modulus a fifth too high. The moduli are Voigt's averages, an upper bound. Neighbours are counted within 0.4 Å of the sum of their covalent radii but not across four-membered rings, and their means are over the atoms. The mean bond length averages each kind of bond's median. The formation energy is from the elements' crystals and molecules, whose runs had their own cutoff and k-meshes, with no correction. The electrons' responses are plain r²SCAN's. The spectrum is of independent electrons on a finer mesh, with the empty bands raised by HSE06's shift. Tauc's line is fitted where α is 100,000 to 400,000 per cm. The index is at 1550 nm, from that spectrum alone. The index leaves out the defects' absorption, below the Tauc gap or under 0.25 eV in r²SCAN. A nearly gapless cell's index can be a fifth from the others'.", "check_against_measurements": {"summary": "Against measurements on chalcogenide films and glasses, this method's mean error, and its root-mean-square error in a change, were: density 3% low and 4% (32 cases, and 1 with no value); Young's modulus 14% low and 20% (32 cases); index 7% high and 11% (18 cases); dielectric constant κ 4% high and 24% (8 cases, and 2 with no value); Tauc gap 22% low and 29% (27 cases). Over amorphous materials of all sorts, they were 1% high and 2% for 50 bond lengths, and 1% high and 13% for 53 coordination numbers. Between like materials the Tauc gap did no better than predicting no change. There were too few cases to judge dielectric constant κ. No formation energy or thermal conductivity was compared.", "properties": {"density": {"bar": "met", "least_change_taken_as_resolved": "10%"}, "Young's modulus": {"bar": "missed, with an error in a change of 20%, against a bar of 13% and 44% for predicting no change", "least_change_taken_as_resolved": "22%"}, "refractive index": {"bar": "missed, with an error in a change of 11%, against a bar of 3.5% and 22% for predicting no change", "least_change_taken_as_resolved": "13%"}, "mean bond length": {"bar": "missed, with an error in a change of 2.7% among films, against a bar of 2% and 22% for predicting no change", "least_change_taken_as_resolved": "4%"}, "mean coordination number": {"bar": "missed, with an error in a change of 13% (15% among films), against a bar of 10% and 69% for predicting no change", "least_change_taken_as_resolved": "17%"}}, "failed": {"Tauc gap, between like materials": "an error in a change of 29%, against a bar of 9% and 24% for predicting no change"}}, "atoms_in_the_cell": {"As": 20, "Se": 15, "Te": 62}, "density_g_per_cm3": 5.439, "youngs_modulus_gpa": 19.426, "mean_coordination": 2.309, "mean_bond_length_angstrom": 2.688, "formation_energy_ev_per_atom": 0.097, "bulk_modulus_gpa": 15.999, "shear_modulus_gpa": 7.485, "failures": [], "structure_from_the_learned_potential": {"cubic_cell_side_angstrom": 14.634, "positions_angstrom": {"As": [[1.641, 7.305, 6.862], [1.666, 6.242, 11.033], [0.145, 9.739, 4.823], [13.866, 13.004, 5.957], [9.408, 10.418, 11.578], [6.063, 13.718, 1.99], [14.246, 4.801, 13.036], [6.551, 6.805, 6.057], [4.958, 4.373, 1.819], [2.051, 9.7, 6.417], [5.352, 1.685, 4.375], [12.173, 7.645, 10.662], [4.969, 8.254, 1.082], [3.834, 9.59, 11.199], [12.587, 5.6, 1.953], [13.274, 10.65, 6.549], [14.215, 7.398, 5.433], [4.936, 3.144, 6.434], [7.673, 9.157, 10.361], [3.154, 0.552, 4.247]], "Se": [[6.473, 13.392, 14.287], [1.972, 4.451, 12.737], [7.014, 6.186, 8.313], [2.548, 2.911, 6.656], [2.304, 8.161, 12.366], [6.154, 7.232, 2.856], [3.709, 2.503, 0.918], [0.379, 7.804, 8.85], [6.659, 4.436, 0.121], [0.975, 11.223, 14.231], [10.538, 8.379, 12.295], [4.782, 5.287, 5.341], [6.533, 14.616, 5.621], [11.943, 14.05, 8.513], [11.764, 7.671, 3.221]], "Te": [[9.249, 14.238, 11.726], [11.955, 14.547, 11.244], [12.091, 11.863, 14.023], [11.013, 10.471, 5.109], [8.9, 5.955, 5.068], [13.618, 7.185, 14.121], [10.146, 13.125, 5.267], [8.764, 7.736, 2.758], [10.078, 11.34, 1.341], [11.902, 5.317, 7.482], [7.854, 5.533, 11.585], [0.396, 12.687, 12.225], [13.679, 0.713, 3.319], [10.472, 3.785, 9.575], [8.403, 10.905, 7.327], [3.529, 11.192, 14.075], [4.188, 9.178, 4.977], [8.02, 10.107, 14.539], [6.103, 8.809, 12.409], [2.543, 2.39, 9.275], [11.012, 7.948, 8.335], [6.49, 1.41, 9.498], [0.73, 10.45, 9.097], [13.25, 2.855, 10.635], [11.174, 14.235, 2.929], [2.109, 2.657, 2.977], [12.169, 1.536, 7.068], [8.352, 4.033, 7.564], [8.779, 1.191, 1.158], [8.721, 2.849, 11.825], [0.772, 8.435, 1.356], [4.757, 14.166, 8.39], [14.473, 3.89, 5.076], [0.712, 6.138, 3.414], [12.594, 9.631, 1.708], [3.789, 13.296, 10.892], [5.479, 12.132, 5.301], [3.263, 1.054, 12.149], [8.855, 0.178, 8.873], [13.856, 3.266, 0.477], [3.869, 5.711, 9.623], [5.353, 4.952, 12.52], [13.262, 10.031, 10.986], [10.623, 10.877, 9.153], [3.439, 10.133, 2.318], [11.935, 3.732, 3.894], [6.494, 1.37, 14.102], [0.212, 12.812, 3.503], [14.297, 4.693, 8.786], [3.333, 6.214, 0.782], [6.786, 11.347, 2.933], [4.391, 8.331, 8.887], [0.351, 0.642, 9.033], [1.48, 13.235, 7.324], [12.216, 14.632, 14.271], [3.417, 13.711, 2.044], [8.621, 3.391, 2.711], [6.533, 11.316, 9.387], [9.555, 1.53, 6.143], [10.105, 5.312, 0.719], [0.537, 0.549, 13.374], [11.181, 3.292, 13.757]]}}, "structure_relaxed_by_dft": {"cubic_cell_side_angstrom": 14.789, "positions_angstrom": {"As": [[1.622, 7.324, 6.973], [1.661, 6.426, 11.14], [0.248, 9.853, 4.866], [14.045, 13.068, 5.88], [9.431, 10.459, 11.468], [6.152, 13.91, 1.867], [14.563, 4.782, 13.205], [6.476, 6.685, 6.264], [4.37, 4.84, 1.66], [2.026, 9.769, 6.656], [5.378, 1.737, 4.166], [12.315, 7.857, 10.656], [4.915, 8.832, 1.31], [3.963, 9.938, 11.454], [12.601, 5.693, 2.211], [13.375, 10.731, 6.514], [14.346, 7.559, 5.541], [4.909, 2.999, 6.318], [7.558, 9.26, 10.293], [3.356, 0.265, 4.072]], "Se": [[6.725, 13.613, 14.375], [2.171, 4.619, 12.958], [6.833, 5.848, 8.465], [2.52, 2.64, 6.59], [2.238, 8.53, 12.303], [6.025, 7.311, 2.812], [2.699, 3.17, 0.96], [0.375, 7.733, 8.979], [6.199, 4.389, 0.109], [1.194, 11.543, 13.946], [10.574, 8.38, 12.224], [4.839, 5.167, 5.256], [6.863, 0.168, 5.293], [12.382, 14.067, 8.428], [11.682, 7.552, 3.502]], "Te": [[9.189, 14.271, 12.011], [11.975, 14.299, 11.801], [12.376, 11.607, 0.002], [11.114, 10.559, 5.11], [8.902, 5.844, 5.486], [13.985, 7.226, 13.881], [10.304, 13.248, 5.326], [8.654, 7.786, 2.727], [9.936, 11.746, 1.48], [12.222, 5.435, 8.039], [7.868, 6.012, 11.982], [0.716, 13.021, 11.857], [13.826, 0.519, 3.096], [10.958, 3.211, 9.426], [8.513, 11.079, 7.365], [3.745, 11.516, 13.868], [4.262, 9.481, 5.244], [8.626, 9.488, 0.466], [6.268, 9.249, 12.602], [2.561, 2.245, 9.219], [10.93, 7.863, 8.41], [6.951, 2.021, 9.822], [0.691, 10.429, 9.165], [13.44, 2.405, 10.894], [11.169, 14.369, 2.907], [1.975, 2.428, 3.332], [12.341, 1.508, 7.088], [8.276, 3.799, 7.443], [8.701, 1.326, 1.103], [9.104, 3.504, 11.808], [0.643, 8.299, 1.343], [5.017, 0.205, 8.626], [14.257, 4.11, 5.521], [0.494, 6.011, 3.609], [12.92, 9.512, 2.122], [4.562, 13.798, 11.122], [5.697, 12.617, 5.305], [3.516, 1.286, 12.309], [8.974, 0.206, 9.322], [14.129, 3.303, 0.55], [3.814, 5.816, 9.671], [5.335, 5.01, 12.352], [13.33, 10.291, 11.071], [10.696, 11.091, 9.244], [3.075, 10.108, 2.827], [11.903, 3.801, 3.967], [6.271, 1.533, 14.445], [0.322, 12.872, 3.454], [0.32, 4.104, 9.358], [3.425, 6.897, 0.206], [6.798, 11.542, 2.962], [4.494, 8.403, 8.95], [0.097, 0.21, 9.068], [1.481, 13.106, 7.344], [12.55, 14.43, 14.505], [3.539, 13.938, 1.692], [8.689, 3.527, 2.646], [6.428, 11.39, 9.227], [9.768, 1.482, 6.05], [10.19, 5.307, 0.789], [0.866, 0.605, 13.235], [11.555, 3.357, 14.112]]}}, "run_times": ["melt and quench on a learned NEP in LAMMPS, and an anneal on PET-MAD-S 1.6, 6 runs (97 to 103 atoms): 651 to 1,236 s each on 4 vCPUs (AMD EPYC, Intel Xeon).", "r²SCAN+rVV10 relaxation in VASP, 6 runs (97 to 103 atoms): 767 to 2,989 s each on 16 vCPUs (AMD EPYC, Intel Xeon).", "r²SCAN response to a field in VASP, 3 runs (97 to 103 atoms): 3,100 to 8,845 s each on 16 vCPUs (AMD EPYC, Intel Xeon).", "r²SCAN+rVV10 force constants in VASP, 2 runs (97 atoms): 470 to 483 s each on 16 vCPUs (AMD EPYC).", "r²SCAN+rVV10 elastic constants in VASP, 6 runs (97 to 103 atoms): 787 to 1,689 s each on 16 vCPUs (AMD EPYC, Intel Xeon).", "HSE06 levels in VASP, 4 runs (97 to 103 atoms): 161 to 300 s each on 16 vCPUs (AMD EPYC, Intel Xeon).", "r²SCAN optical spectrum in VASP, 4 runs (97 to 103 atoms): 456 to 717 s each on 16 vCPUs (AMD EPYC, Intel Xeon).", "r²SCAN response to a field in VASP, with no result: 67 s on 16 vCPUs (Intel Xeon)."]}